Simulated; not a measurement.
{"formula": "Sr2ZnIn", "space_group": "P4/mmm", "property": "electric field gradients and quadrupole couplings", "method": {"name": "r²SCAN", "program": "dft", "known_error": "In our tests on 74 crystals, 83 quadrupole couplings of various elements lay typically 10% from the measured ones, and within 25% four times in five, though small ones can be far off."}, "notes": ["The gradients are for atoms at rest. Vzz is the tensor's principal value of largest size. A coupling is the size of eQVzz/h, for the isotope's tabulated quadrupole moment Q (Stone, IAEA, INDC(NDS)-0833, 2021).", "Spin–orbit coupling is left out, which can move the gradients at and beside In. In our tests it moved some heavy elements' by next to nothing, and Bi's in Bi₂Se₃ by over half."], "caution": "Some of these results are doubtful; see the notes after them.", "structure": {"cell": {"a": 5.695, "c": 3.91}, "sites": [["Sr", "2e", 0, 0.5, 0.5], ["Zn", "1a", 0, 0, 0], ["In", "1c", 0.5, 0.5, 0]], "relaxed_in": "r²SCAN", "starting_structure": "a calculated one from the Alexandria database"}, "values": {"sites": {"Sr": {"Vzz_1e21_V_per_m2": -3.03, "asymmetry": 0.42, "isotope": "87Sr", "quadrupole_coupling_size_MHz": 22.4, "highest_NQR_line_MHz": 3.68}, "Zn": {"Vzz_1e21_V_per_m2": -1.09, "asymmetry": 0.0, "isotope": "67Zn", "quadrupole_coupling_size_MHz": 3.22, "highest_NQR_line_MHz": 0.967}, "In": {"Vzz_1e21_V_per_m2": 7.43, "asymmetry": 0.0, "Vzz_axis": "along c", "isotope": "115In", "quadrupole_coupling_size_MHz": 139, "highest_NQR_line_MHz": 23.1}}}, "ground_state": {"method": "r²SCAN", "program": "dft", "energy_above_hull_meV_per_atom": 38, "magnetic_order": "none"}, "notes_on_the_results": {"notes": ["By Löwdin's projections, In's p orbital along the axis of Vzz holds 0.66 electrons, and the two across it 0.89 each on average. These counts move charge from anions to cations, so they compare only between sites with like neighbours, and to about 0.03 electron. In our tests such counts followed large changes of a gradient, but not always those of about 10%.", "At Sr and Zn, a coarser mesh of k-points may change the gradient by up to a quarter, or by 0.04 × 10²¹ V/m² where it is small."]}, "run_times": {"this_property": ["r²SCAN single point with electric field gradients (4 atoms, 7,840 k-points): 15 s on 16 vCPUs (AMD EPYC).", "r²SCAN single point with electric field gradients (4 atoms, 3,000 k-points): 25 s on 4 vCPUs (AMD EPYC).", "r²SCAN single point (4 atoms, 1,764 k-points): 19 s on 4 vCPUs (AMD EPYC).", "Together these used 6.9 vCPU-minutes."]}}